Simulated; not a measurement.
{"defect": "a regular O atom, as a place where a carrier may trap itself", "place": "1.9 Å into the amorphous Al₂O₃ from interface 2, amorphous InGa₃Zn₂O₈ over amorphous Al₂O₃", "stack": "amorphous Al₂O₃ on amorphous InGa₃Zn₂O₈", "series": ["regular sites of one stack as traps, in a stack of amorphous Al₂O₃ on amorphous InGa₃Zn₂O₈"], "model": "The clean cell has 270 atoms and is 11.0 × 11.0 Å in the plane. It repeats 14 Å of amorphous InGa₃Zn₂O₈ and 11 Å of amorphous Al₂O₃, with no vacuum. The periodic stack has 14 Å of amorphous InGa₃Zn₂O₈ and 11 Å of amorphous Al₂O₃, with two abrupt interfaces and no hydrogen. Both glasses were melted and quenched together, with walls to keep their cations from mixing, on the learned potential NEP89, and then annealed on the learned potential PET-MAD, while a restraint kept the layers from polarising along the normal. This one was chosen from 8 that r²SCAN relaxed, by their energies, gaps, built-in fields and odd coordinations. It was quenched as InGaZnO₄, and Ga then replaced half of the In, evenly in depth and on the sites with fewer neighbours. r²SCAN aged it by keeping whichever of 1022 local disturbances lowered it, and relaxed its atoms and its period at a fixed area. The glass rearranged on that replacement, with atoms moving by up to 2.2 Å, so a site may have other neighbours than in the InGaZnO₄ stack. It is one model of many possible local structures.", "method": "Plane-wave PAW DFT in our DFT code, with waves that fade out about a cutoff of 510 eV and end at 561, the one k-point (¼, ¼, ¼) and 0.01 eV of Gaussian smearing. The meta-GGA r²SCAN and the screened hybrid HSE06 each relaxed all the atoms, at a fixed lattice. The learned potential PET-MAD, which knows no charge, relaxed 40 starts near this site and proposed 9 forms. Rough neutral single points, and then the relaxed states' orbitals, suggested which charges could be stable with the Fermi level between about 0.0 and 4.5 eV on HSE06's scale below. No charge past ±4 was tried, nor past ±2 in a cell that differs from the clean one only by an O atom or an added H. r²SCAN relaxed the likeliest forms, and some that were built by rule, with the charge +2, +1 or 0. In each charge that it held, it also relaxed any new form among the lowest two that another learned potential found from those forms and 32 or more distortions. That search had two rounds, whose starts and forms are counted together, repeats included. The second had more and other distortions, and handed up to twice as many forms to r²SCAN. HSE06 relaxed the lowest of them and further starts, with the charge +2, +1 or 0. Each charge's lowest state was then solved again, in every functional, with a free spin and a search for lower electronic states. A charge counts only if it stays at the defect. Its periodic images are removed by this study's own solution of Komsa and Pasquarello's model, with a Gaussian charge and a fitted dipole between layers of calculated permittivity, lined up at the far atoms. As a check, HSE06 relaxed each state again in a cell of twice the area, without that search. A layer's band edges are calculated apart, in the same functional on a k-mesh, and lined up by the potential at its inner atoms. They are the bulk material's, and lack a thin layer's confinement, though a monolayer's are those of the lone sheet. A crystal's have r²SCAN's shift from spin–orbit coupling, which nothing else has, and a glass's lie in the tails of its bands. No energy has vibrations or temperature.", "known_errors": "Against 10 measured levels of dangling bonds at Si and SiC under SiO₂, HSE06 was 0.58 eV off on average (28% of the gap). That failed our check, as it did no better between like cases than predicting no change. On Si its +1/0 levels were on average 0.31 eV too low (28%), and its 0/−1 levels 0.13 eV too high (12%). On SiC those of a C adatom over a second-layer C, which may not be the measured centre, were 2.01 eV too high (62%). Against 46 measured levels of main-group defects in bulk crystals, placed in the middle of such stacks' channels, HSE06 gave a value for 43, and was 0.13 eV off on average (7% of the gap). That missed our marks, but beat predicting no change between like cases. Against 24 measured levels of transition metals placed likewise, HSE06 was 0.18 eV off on average (13% of the gap). That passed our check. Against 9 measured levels in insulators, which are less surely assigned, HSE06 gave a value for 7, and was 0.54 eV off on average (8% of the insulator's calculated gap), mostly too low. That missed our marks, but beat predicting no change between like cases. Against 36 measured valence offsets at insulators, HSE06 was 0.73 eV off on average (36% of their size), mostly too low. That missed our marks, but beat predicting no change between like cases. HSE06's isotropic hyperfine couplings were a median of 22% from 9 measured ones. That missed our marks, but beat predicting no change between like cases. A 4×4 k-mesh moved r²SCAN's formation energies of seven defects by up to 0.03 eV (about 1%) in a stack on Si that is 12 Å wide, and a Si vacancy's by 0.18 eV (about 5%) in one of 11 Å. The search for forms had one round unless the method says two, and it can miss a lower one, above all in a glass. After one round, a harder search put some charge over 0.1 eV lower in r²SCAN in 18 of 70 random defects, by 0.55 eV on average (19% of those formation energies) and up to 1.3. After two, a third round did so in 8 of 50 others, by 0.47 eV on average (23% of those formation energies) and up to 1.0. A state with fewer than two unpaired electrons had our DFT code's light search for lower electronic states, and its standard one lowered none of 180 such states. In 139 defects, VASP's r²SCAN levels on the same structures differed by 0.02 eV on average (0.8% of the first layer's HSE06 gap).", "notes": ["The clean stack has this site as it stands, so the formation energies are only those of charging or reshaping it.", "The defect may have further levels in its own layer's wider gap, since a charge whose orbital lies in the bands of amorphous InGa₃Zn₂O₈ can't be kept on it here.", "A level within about 1 eV of an edge of amorphous Al₂O₃ may be that of a carrier which the glass traps by itself, beside the defect.", "In HSE06 the valence band of amorphous Al₂O₃ reaches into the gap of amorphous InGa₃Zn₂O₈, to 0.34 eV, so a level or a Fermi level under that lies in that band."], "conventions": "Edges, levels and orbitals count from each functional's own valence edge of amorphous InGa₃Zn₂O₈, where that layer comes nearest to the defect. A formation energy has the Fermi level there. Atoms keep their numbers in the clean stack. The near atoms' places count from the defect's centre, with z across the layers. Each is at its periodic image nearest that, so a bond may cross the cell's edge. An IAO charge is an atom's charge in our DFT code's intrinsic atomic orbitals. A distortion includes any shift of whole layers against each other, which so small a cell can exaggerate.", "the_site_in_the_clean_stack_in_HSE06": {"atoms": [{"atom": "O73", "bonds_angstrom": ["Al 1.689", "Al 1.713"], "bond_angles_degrees": [139.6], "iao_charge": -0.95}]}, "band_edges_eV": {"HSE06": {"amorphous InGa₃Zn₂O₈": {"valence": 0.0, "conduction": 2.86}, "amorphous Al₂O₃": {"valence": 0.34, "conduction": 5.78}}, "HISS": {"amorphous InGa₃Zn₂O₈": {"valence": 0.0, "conduction": 3.81}, "amorphous Al₂O₃": {"valence": 0.3, "conduction": 6.81}}, "TASK": {"amorphous InGa₃Zn₂O₈": {"valence": 0.0, "conduction": 2.71}, "amorphous Al₂O₃": {"valence": 0.24, "conduction": 6.35}}, "r²SCAN": {"amorphous InGa₃Zn₂O₈": {"valence": 0.0, "conduction": 1.71}, "amorphous Al₂O₃": {"valence": 0.3, "conduction": 4.68}}}, "lowest held charges as the Fermi level rises through the gap of amorphous InGa₃Zn₂O₈": {"HSE06": ["+2", "+1", "0"], "HISS": ["+2", "0"], "TASK": ["0"], "r²SCAN": ["0"]}, "charge_transition_levels": [{"charges": "+2/+1", "eV": {"HSE06": 0.76, "HISS": 1.36, "TASK": -0.61}, "against amorphous InGa₃Zn₂O₈": {"in the gap": ["HSE06", "HISS"], "under the valence edge": ["TASK"]}, "in_HSE06": {"both_charges_can_be_the_lowest": true, "mass_weighted_distortion_angstrom_root_u": 4.7, "note": "The two charges differ in their bonds, so the distortion and any relaxation energy include that rebonding, which may have a barrier.", "from the edges of amorphous InGa₃Zn₂O₈, eV": {"over_valence": 0.76, "under_conduction": 2.1}, "from the edges of amorphous Al₂O₃, eV": {"over_valence": 0.42, "under_conduction": 5.02}, "eV in a cell of twice the area": 0.78}}, {"charges": "+1/0", "eV": {"HSE06": 0.86, "HISS": 1.3, "TASK": -0.14}, "against amorphous InGa₃Zn₂O₈": {"in the gap": ["HSE06", "HISS"], "under the valence edge": ["TASK"]}, "in_HSE06": {"both_charges_can_be_the_lowest": true, "mass_weighted_distortion_angstrom_root_u": 4.5, "note": "The two charges differ in their bonds, so the distortion and any relaxation energy include that rebonding, which may have a barrier.", "from the edges of amorphous InGa₃Zn₂O₈, eV": {"over_valence": 0.86, "under_conduction": 2.0}, "from the edges of amorphous Al₂O₃, eV": {"over_valence": 0.52, "under_conduction": 4.92}, "at the fixed atoms of charge +1": {"vertical_level_eV": 2.77, "relaxation_energy_eV": 1.91}, "eV in a cell of twice the area": 0.84}}], "U = E(q+1) + E(q−1) − 2E(q), in eV, by q": {"+1": {"HSE06": 0.1, "HISS": -0.06, "TASK": 0.46}}, "charge_states": [{"charge": "+2", "formation_energy_eV": {"HSE06": -1.62, "HISS": -2.65}, "in_HSE06": {"net_spin_moment_mu_B": 0, "atoms": [{"atom": "O73", "bonds_angstrom": {"O135": 1.48, "Al160": 1.882, "Al166": 1.882}, "bond_angles_degrees": [98.3, 99.7, 139.5], "iao_charge": -0.44, "iao_charge_in_the_clean_stack": -0.95}, {"atom": "Ga6", "bonds_angstrom": {"O75": 1.837, "O266": 1.855, "O85": 1.915, "O224": 1.922}, "bond_angles_degrees": [89.3, 91.6, 96.9, 106.0, 130.6, 149.8], "iao_charge": 1.07, "iao_charge_in_the_clean_stack": 1.05}, {"atom": "O258", "bonds_angstrom": {"Zn50": 1.895, "Zn41": 1.974, "In23": 2.047}, "bond_angles_degrees": [103.2, 104.6, 127.1], "iao_charge": -1.08, "iao_charge_in_the_clean_stack": -1.04}, {"atom": "Ga32", "bonds_angstrom": {"O80": 1.84, "O256": 1.855, "O257": 1.868, "O209": 1.893}, "bond_angles_degrees": [80.9, 99.5, 106.6, 116.5, 118.0, 134.6], "iao_charge": 1.14, "iao_charge_in_the_clean_stack": 1.13}, {"atom": "O135", "bonds_angstrom": {"O73": 1.48, "Al181": 1.883, "Ga5": 2.175}, "bond_angles_degrees": [93.4, 98.9, 145.8], "iao_charge": -0.42, "iao_charge_in_the_clean_stack": -0.84}, {"atom": "Zn49", "bonds_angstrom": {"O109": 1.885, "O94": 1.995, "O63": 2.002, "O88": 2.175}, "bond_angles_degrees": [74.3, 83.4, 114.0, 115.9, 118.4, 127.2], "iao_charge": 1.54, "iao_charge_in_the_clean_stack": 1.54}, {"atom": "O80", "bonds_angstrom": {"Ga32": 1.84, "Al148": 1.896, "In26": 2.127}, "bond_angles_degrees": [100.3, 100.7, 121.0], "iao_charge": -0.88, "iao_charge_in_the_clean_stack": -0.93}, {"atom": "O82", "bonds_angstrom": {"Al172": 1.884, "Al153": 1.909, "Al176": 2.098, "Al171": 2.142}, "bond_angles_degrees": [87.9, 89.9, 93.7, 96.9, 97.5, 172.8], "iao_charge": -0.87, "iao_charge_in_the_clean_stack": -0.87}], "new_bonds_angstrom": {"Zn49–O88": 2.18, "O73–O135": 1.48, "O82–Al176": 2.1}, "broken_bonds_angstrom": {"Ga6–O258": 2.56, "Ga32–O135": 2.68, "Zn49–O80": 2.47, "O82–Al149": 2.62}, "largest_move_of_a_host_atom_angstrom": {"within 5 Å": 0.68, "beyond": 0.35}, "included_correction_for_periodic_images_eV": 0.28, "near_atoms_angstrom": {"O73": [0.13, 0.22, 0.63], "Al160": [1.7, -0.67, 0.1], "Al166": [-0.85, 1.77, 0.19], "O135": [0.53, 0.56, 2.01], "O255": [-0.59, -1.67, -1.85], "O139": [-1.37, 1.64, -1.42], "O194": [2.66, 0.72, 0.56], "O89": [1.59, -1.88, 1.41], "O236": [1.25, 2.1, -1.61], "Al181": [1.72, 1.92, 1.45], "O244": [2.19, -1.51, -1.35], "O208": [0.39, 2.88, 0.81], "O209": [-2.16, 1.69, 1.32], "Al151": [-0.06, 1.42, -2.72], "O118": [-0.96, -2.86, 1.02], "Al191": [-0.87, -3.02, -0.74], "Ga5": [0.35, -1.41, 2.91], "O257": [-1.45, -0.95, 2.99], "Ga32": [-1.94, 0.85, 3.01], "Al148": [-4.02, 2.0, 1.4], "O256": [-1.18, 1.36, 4.62], "O80": [-3.73, 1.26, 3.12], "O109": [-1.84, 3.7, 3.66], "In26": [-5.2, -0.27, 3.15], "O94": [-4.83, 3.5, 2.2], "Zn49": [-3.71, 3.62, 3.85], "Al176": [-3.8, -2.07, -5.19], "Al153": [-2.48, -1.28, -7.51], "O63": [-4.76, 3.44, 5.55], "O88": [-4.76, -5.48, 3.7], "Zn50": [-0.34, -0.6, 8.43], "O82": [-4.17, -2.13, -7.26], "Al171": [4.82, -2.84, -7.01], "Al172": [-3.59, -3.89, -7.56], "In23": [-2.73, -2.56, 8.44], "O224": [1.2, -0.47, 9.63], "O258": [-1.63, -1.29, 9.62], "Zn41": [-2.29, 0.29, 10.61], "Ga6": [0.48, -1.58, 11.02], "O75": [2.11, -2.42, 11.15], "O266": [-0.19, -0.11, 11.93], "O85": [-0.59, -3.07, 11.57]}}, "change of HSE06's formation energy in a cell of twice the area, eV": -0.01}, {"charge": "+1", "formation_energy_eV": {"HSE06": -0.86, "HISS": -1.29}, "in_HSE06": {"net_spin_moment_mu_B": 1, "atoms": [{"atom": "O73", "bonds_angstrom": {"Al160": 1.761, "Al166": 1.775}, "bond_angles_degrees": [141.8], "iao_charge": -0.69, "iao_charge_in_the_clean_stack": -0.95}, {"atom": "O135", "bonds_angstrom": {"Al181": 1.796, "Ga5": 1.997}, "bond_angles_degrees": [143.0], "iao_charge": -0.64, "iao_charge_in_the_clean_stack": -0.84}, {"atom": "O82", "bonds_angstrom": {"Al172": 1.881, "Al153": 1.908, "Al176": 2.124, "Al171": 2.141}, "bond_angles_degrees": [87.5, 90.0, 93.1, 96.8, 97.0, 173.0], "iao_charge": -0.87, "iao_charge_in_the_clean_stack": -0.87}, {"atom": "Al149", "bonds_angstrom": {"O105": 1.737, "O134": 1.758, "O204": 1.759, "O130": 1.789}, "bond_angles_degrees": [92.8, 93.1, 114.4, 116.2, 117.0, 118.5], "iao_charge": 1.3, "iao_charge_in_the_clean_stack": 1.29}], "new_bonds_angstrom": {"O82–Al176": 2.12}, "broken_bonds_angstrom": {"O82–Al149": 2.59}, "largest_move_of_a_host_atom_angstrom": {"within 5 Å": 0.31, "beyond": 0.25}, "hirshfeld_spins": {"O135": 0.48, "O73": 0.45}, "hyperfine_couplings_MHz": [{"atom": "O135", "isotope": "O-17", "isotropic": -64.4, "principal_values": [-232.3, 18.7, 20.4]}, {"atom": "O73", "isotope": "O-17", "isotropic": -61.0, "principal_values": [-223.0, 19.5, 20.5]}, {"atom": "Al160", "isotope": "Al-27", "isotropic": -16.8, "principal_values": [-18.3, -16.8, -15.1]}, {"atom": "O255", "isotope": "O-17", "isotropic": -3.5, "principal_values": [-8.3, -1.1, -1.1]}], "localised_orbitals": [{"eV": 2.16, "spin": "down", "filling": 0.0, "share_on_the_near_atoms": 0.94, "largest_shares": {"O135": 0.44, "O73": 0.42}}], "included_correction_for_periodic_images_eV": 0.06, "near_atoms_angstrom": {"O73": [0.04, 0.06, 0.29], "Al160": [1.63, -0.66, 0.07], "Al166": [-0.82, 1.61, 0.15], "O135": [0.57, 0.64, 2.37], "O139": [-1.38, 1.71, -1.47], "O255": [-0.61, -1.72, -1.93], "O194": [2.63, 0.71, 0.57], "O89": [1.61, -1.88, 1.4], "Al181": [1.64, 1.82, 1.54], "O208": [0.38, 2.8, 0.77], "O209": [-2.15, 1.64, 1.28], "O244": [2.19, -1.52, -1.37], "O236": [1.26, 2.14, -1.72], "Al151": [-0.07, 1.43, -2.76], "Ga5": [0.41, -1.28, 2.88], "O118": [-0.97, -2.9, 1.0], "Al191": [-0.87, -3.03, -0.76], "Al176": [-3.81, -2.06, -5.19], "Al153": [-2.49, -1.28, -7.52], "O82": [-4.19, -2.13, -7.28], "Al171": [4.81, -2.84, -7.01], "Al172": [-3.6, -3.89, -7.56], "O134": [4.48, -2.38, -8.8], "O204": [-3.78, -3.54, -9.33], "O105": [-4.46, -0.76, -10.14], "Al149": [-5.02, -2.35, -9.72], "O130": [-5.11, -2.86, -11.43]}}, "change of HSE06's formation energy in a cell of twice the area, eV": 0.02}, {"charge": "0", "formation_energy_eV": {"HSE06": 0.0, "HISS": 0.0, "r²SCAN": 0.0}, "in_HSE06": {"net_spin_moment_mu_B": 0, "atoms": [{"atom": "O73", "bonds_angstrom": {"Al160": 1.689, "Al166": 1.713}, "bond_angles_degrees": [139.8], "iao_charge": -0.95, "iao_charge_in_the_clean_stack": -0.95}], "largest_move_of_a_host_atom_angstrom": {"within 5 Å": 0.01, "beyond": 0.0}, "localised_orbitals": [{"eV": -0.03, "spin": "both", "filling": 1.0, "share_on_the_near_atoms": 0.71, "largest_shares": {"O73": 0.28, "O236": 0.16, "O135": 0.13, "O139": 0.05}}], "included_correction_for_periodic_images_eV": 0.0, "near_atoms_angstrom": {"O73": [0.0, 0.0, 0.0], "Al160": [1.56, -0.64, 0.02], "Al166": [-0.8, 1.51, 0.06], "O194": [2.57, 0.71, 0.61], "O139": [-1.41, 1.8, -1.54], "O255": [-0.63, -1.81, -2.03], "O135": [0.52, 0.78, 2.63], "O89": [1.61, -1.81, 1.41], "O208": [0.38, 2.74, 0.71], "Al181": [1.56, 1.79, 1.63], "O209": [-2.12, 1.62, 1.21], "O244": [2.19, -1.53, -1.38], "O236": [1.26, 2.21, -1.84], "Ga5": [0.45, -1.17, 2.88], "Al151": [-0.09, 1.43, -2.79], "Al191": [-0.87, -3.03, -0.76], "O118": [-0.98, -2.93, 1.0]}}, "change of HSE06's formation energy in a cell of twice the area, eV": 0.0}], "charges_tried_and_not_held": {"r²SCAN": {"+2": "a hole lay in the stack's own filled states, wholly or in part", "+1": "the charge or a change of bonds went elsewhere in the stack"}}, "agreement_of_the_functionals": {"formation_energies_of_one_sign": "2 of 2"}, "run_times": ["r²SCAN relaxation in our DFT code, 8 runs (270 atoms): 59 to 1,937 s each on 16 vCPUs (AMD EPYC, Intel Xeon).", "search of the defect's forms with the learned potential PET-MAD, 2 runs (270 atoms): 184 to 243 s each on 16 vCPUs (AMD EPYC).", "r²SCAN single point with a search for lower states in our DFT code, 2 runs (270 atoms): 137 to 158 s each on 16 vCPUs (AMD EPYC).", "r²SCAN rough single points on the proposed forms in our DFT code, 3 runs (270 atoms): 76 to 161 s each on 16 vCPUs (AMD EPYC, AMD EPYC 9755, Intel Xeon).", "relaxations with a learned potential, and not DFT, 2 runs (270 atoms): 8 to 18 s each on one shared H100.", "r²SCAN relaxation in our DFT code, 3 runs (270 atoms): 14 to 37 s each on one H100.", "HSE06 relaxation in our DFT code, 2 runs (270 to 540 atoms): 25 to 29 s each on one H200.", "HSE06 single point with a search for lower states in our DFT code (270 atoms): 588 s on 32 vCPUs (AMD EPYC).", "HSE06 relaxation in our DFT code, 7 runs (270 to 540 atoms): 28 to 101 s each on one H100.", "HSE06 single point with a search for lower states in our DFT code, 5 runs (270 atoms): 37 to 339 s each on one H100.", "HISS single point with a search for lower states in our DFT code, 3 runs (270 atoms): 54 to 76 s each on one H100.", "HISS single point with a search for lower states in our DFT code (270 atoms): 559 s on 32 vCPUs (AMD EPYC).", "TASK single point with a search for lower states in our DFT code, 3 runs (270 atoms): 13 to 15 s each on one H100.", "TASK single point with a search for lower states in our DFT code (270 atoms): 145 s on 16 vCPUs (AMD EPYC)."]}